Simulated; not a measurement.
{"material": "amorphous SiO₂/largely crystalline HfO₂ with an oxide layer of Zr, at 10.9×10¹⁴ cations/cm²", "family": "thinner and thicker dipole layers between amorphous silica and largely crystalline hafnia", "design": {"dopant": "Zr", "codopant": null, "share": 50, "cations": 12}, "added_cations_1e14_per_cm2": {"Zr": 10.88}, "method": "Learned potentials made this structure. NEP89 quenched the two films, and PET-MAD relaxed them, and then, with every mass set to 25 u, melted the middle of the stack at 5000 K, held it at 3200 K for 4.5 ps, cooled it to 1400 K in 9 ps and then to 100 K, and relaxed it. r²SCAN at 500 eV (PAW, Γ point, dipole correction) then relaxed it for up to 12 steps, towards 0.12 eV/Å. Atoms tagged 0 stayed where the potentials put them, and those tagged 2 moved as one body. The undoped stacks' and crystalline oxides' values were calculated beforehand in the DFT code, with the same PAW files. A threshold shift is the vacuum step of a blank, which is the same stack with a layer of HfO₂, less this stack's. The blank's layer has as many cations as this one. What HSE06 adds to the blank is taken from a blank with eight. No cell was tested for whether bonds still join the silica to the hafnia.", "check_against_measurements": "At this dose the method failed its check. With La, Al and Y, mean shifts from the blank were 0.37 V off, where predicting no shift gives 0.29, though the three came out in the measured order. From the stack with no layer, which wasn't the check's zero, they were 0.20 V off. The measured values were interpolated or scaled from other doses, and the other elements and quantities are unchecked at this one. No measured shift was compared for Zr.", "limits": "There is no silicon channel, gate metal or fixed charge, and the layer was put at the interface by hand. The potentials have no explicit long-range electrostatics. PET-MAD's energies favour large dipoles more than r²SCAN's do, so it probably exaggerates differences between layers. The slab's free faces can set its gap. The melt's height is fixed by an assumed volume for each oxide, which the added thickness mostly repeats.", "note": "This is one small glass. Its step scatters from glass to glass by 0.6 to 1.2 V, depending on the layer, so only the mean of many is a prediction. A state's shares are as the DFT code divides it among the atoms, and another division would give other shares.", "zero_of_the_shifts": "The blank only adds HfO₂ to HfO₂, which should shift nothing, yet its vacuum step lies 0.41 ± 0.05 V from that of the stack with no layer, for an unknown cause. So the zero of these shifts is unsure by about that much, and those from the blank were mostly more negative than the measured ones. This layer's mean shift is negative from the blank and positive from the stack with no layer, so the calculation doesn't show which way it moves a threshold.", "threshold_shift_of_all_cells_V": {"mean": -0.118, "standard_error": 0.066, "cells": 128, "mean_from_the_stack_with_no_layer": 0.292}, "r2SCAN": {"vacuum_step_hafnia_less_silica_eV": -0.897, "slab_gap_eV": 4.051, "highest_filled_state_shares": {"O": 0.94, "Si": 0.0, "Hf": 0.03, "Zr": 0.03}, "lowest_empty_state_shares": {"O": 0.34, "Si": 0.01, "Hf": 0.04, "Zr": 0.61}, "threshold_shift_V": -0.512, "largest_force_left_eV_per_angstrom": 0.071, "dopants": {"Zr": {"effective_coordination_number": 5.39, "oxygen_bond_angstrom": 2.09, "share_of_its_oxygens_on_Si": 0.33, "share_of_its_oxygens_on_Hf": 0.41}}, "Si_O_Si_bridges": 41, "oxygens_on_one_Si": 13, "O_O_bonds": 0}, "structure_from_the_learned_potentials": {"cell_angstrom": [10.5, 10.5, 31.0], "elements": "O O Si O O O O O O O Si O O O Si Si O O Si Si O O Si Si O O Si O Si Si O Si Si Si Si Si O Si Si O Si O Si O O O O O Si O O O O O O Si O O O O O O O Si O O Si O O O O O Hf O O Hf O O O O O Hf Hf Hf O Hf O O O O Hf O O O Hf O O Hf Hf O O O O O O O Hf O O O Hf Hf Hf O O O O O O O O Hf O O O Hf Hf Hf O Hf O Hf O O Hf O O O O Hf Hf Hf O O O O Zr O O O O Zr O O O O Zr O O O Zr Zr O O O Zr O Zr O Zr O O O Zr Zr O Zr Zr O O", "tags": "010111010010110100001001011111000111000000000101000011110111110111111000211212212211112222212211112211211212211121122121221121121222211211221221111111111111111111111111111111111111", "positions_angstrom": [[8.918, 8.432, 8.665], [3.244, 0.774, 12.204], [9.775, 1.052, 7.432], [7.86, 10.05, 10.394], [9.766, 8.36, 11.22], [5.688, 0.405, 11.426], [4.837, 8.443, 8.263], [1.582, 8.504, 12.573], [6.283, 1.078, 8.879], [0.777, 1.049, 6.844], [7.401, 6.296, 12.029], [5.702, 6.305, 5.835], [1.108, 9.648, 10.101], [4.909, 6.86, 10.252], [7.134, 6.383, 6.707], [1.788, 1.066, 12.922], [3.78, 4.45, 5.58], [2.109, 9.531, 5.719], [1.842, 8.138, 6.561], [5.511, 2.351, 8.234], [8.285, 6.37, 13.341], [2.535, 3.349, 7.534], [4.111, 5.93, 6.231], [8.255, 3.672, 10.782], [6.579, 3.515, 8.011], [8.658, 0.168, 17.888], [0.741, 0.75, 10.098], [3.275, 6.14, 12.022], [0.88, 8.342, 11.125], [8.509, 8.576, 10.24], [4.159, 5.885, 7.855], [8.142, 3.76, 7.733], [2.794, 3.078, 9.103], [5.449, 10.344, 15.997], [1.941, 5.497, 11.231], [5.068, 5.704, 14.061], [8.94, 2.442, 7.132], [2.239, 0.499, 6.417], [9.228, 8.556, 7.075], [8.087, 7.658, 6.305], [5.133, 6.892, 8.698], [8.111, 5.044, 6.708], [3.501, 2.99, 6.269], [4.367, 2.756, 9.302], [4.866, 2.257, 6.759], [9.445, 3.622, 11.828], [2.849, 6.98, 5.912], [5.715, 6.473, 12.641], [3.508, 9.333, 8.593], [3.264, 0.193, 7.699], [6.653, 6.576, 8.249], [2.259, 8.384, 8.13], [7.475, 7.482, 10.919], [1.352, 6.881, 10.517], [1.079, 4.94, 12.443], [4.249, 10.225, 11.519], [0.204, 7.961, 6.617], [2.383, 4.38, 10.074], [7.499, 2.228, 10.818], [6.791, 2.952, 16.043], [4.348, 8.702, 12.261], [1.603, 8.505, 15.849], [8.663, 4.085, 9.244], [6.87, 0.819, 10.38], [3.688, 9.799, 10.093], [7.254, 4.874, 11.295], [4.461, 7.149, 11.732], [1.878, 1.804, 9.587], [4.739, 4.158, 13.919], [9.102, 10.183, 6.822], [2.8, 1.732, 5.487], [9.939, 0.973, 9.051], [10.308, 8.076, 25.087], [5.116, 0.049, 21.875], [6.824, 0.094, 19.81], [6.808, 2.828, 25.089], [3.448, 5.148, 19.788], [1.561, 4.122, 25.461], [3.308, 1.353, 23.699], [5.145, 8.042, 21.676], [10.306, 9.328, 23.503], [3.308, 2.827, 25.087], [5.087, 1.362, 19.602], [10.116, 9.236, 21.455], [8.231, 5.326, 17.304], [8.6, 6.71, 20.121], [8.558, 1.682, 25.513], [3.308, 6.604, 23.701], [6.809, 6.603, 23.701], [8.557, 9.371, 25.461], [8.558, 5.491, 23.988], [8.404, 8.01, 21.642], [10.309, 6.606, 23.697], [1.557, 1.68, 25.511], [1.553, 1.112, 19.921], [1.494, 5.003, 17.943], [1.568, 10.197, 21.737], [10.344, 3.861, 21.268], [3.308, 8.077, 25.088], [5.058, 1.681, 25.513], [8.514, 0.005, 21.888], [8.608, 2.777, 17.82], [10.308, 1.354, 23.701], [1.547, 2.56, 21.562], [8.528, 5.247, 21.79], [5.059, 6.931, 25.513], [4.966, 6.645, 20.236], [6.807, 9.326, 23.504], [10.307, 4.078, 23.507], [3.449, 0.122, 19.902], [6.795, 9.288, 21.427], [8.751, 1.511, 19.559], [6.81, 8.076, 25.088], [2.982, 7.566, 20.573], [0.174, 2.734, 16.366], [5.054, 4.122, 25.462], [8.555, 4.123, 25.463], [4.873, 4.871, 16.992], [6.808, 1.354, 23.701], [5.007, 2.709, 21.193], [8.56, 6.93, 25.513], [5.058, 0.241, 23.988], [10.257, 0.055, 19.939], [0.036, 2.588, 19.526], [3.308, 4.077, 23.503], [3.222, 3.794, 21.372], [6.832, 3.891, 21.339], [1.557, 0.241, 23.986], [5.074, 5.214, 21.848], [5.058, 5.491, 23.989], [5.057, 9.371, 25.461], [8.557, 0.242, 23.988], [6.808, 4.076, 23.505], [6.731, 7.898, 19.753], [3.479, 9.298, 21.435], [1.556, 9.372, 25.459], [1.526, 0.522, 17.866], [1.539, 5.159, 21.682], [3.308, 9.326, 23.504], [10.308, 2.827, 25.089], [1.508, 6.456, 19.662], [1.557, 5.492, 23.989], [1.557, 6.931, 25.513], [6.908, 2.638, 19.595], [10.024, 5.191, 19.584], [5.453, 10.313, 17.641], [10.327, 3.75, 13.615], [9.458, 7.931, 15.986], [6.859, 7.767, 16.755], [5.022, 2.608, 17.978], [8.634, 2.725, 21.332], [8.584, 1.428, 15.936], [0.09, 7.419, 20.759], [6.721, 5.257, 19.748], [4.493, 7.212, 18.349], [2.996, 2.619, 19.505], [4.851, 2.979, 15.563], [6.278, 5.981, 15.092], [7.042, 0.003, 15.651], [1.216, 7.834, 18.348], [2.639, 8.577, 14.337], [8.366, 6.444, 15.477], [4.626, 1.049, 15.289], [4.595, 9.002, 15.488], [3.877, 6.674, 14.619], [1.468, 1.282, 16.028], [0.646, 1.005, 11.733], [5.017, 7.115, 16.515], [9.022, 8.136, 18.66], [3.258, 3.983, 18.007], [10.242, 0.197, 15.837], [9.898, 5.023, 15.325], [9.008, 2.351, 14.286], [10.095, 4.316, 17.411], [6.799, 3.869, 17.901], [1.432, 2.412, 13.764], [0.04, 9.015, 17.269], [7.273, 9.211, 18.134], [2.898, 2.918, 16.315], [2.002, 0.088, 14.237]]}, "structure_after_r2SCAN": {"cell_angstrom": [10.5, 10.5, 31.0], "elements": "O O Si O O O O O O O Si O O O Si Si O O Si Si O O Si Si O O Si O Si Si O Si Si Si Si Si O Si Si O Si O Si O O O O O Si O O O O O O Si O O O O O O O Si O O Si O O O O O Hf O O Hf O O O O O Hf Hf Hf O Hf O O O O Hf O O O Hf O O Hf Hf O O O O O O O Hf O O O Hf Hf Hf O O O O O O O O Hf O O O Hf Hf Hf O Hf O Hf O O Hf O O O O Hf Hf Hf O O O O Zr O O O O Zr O O O O Zr O O O Zr Zr O O O Zr O Zr O Zr O O O Zr Zr O Zr Zr O O", "tags": "010111010010110100001001011111000111000000000101000011110111110111111000211212212211112222212211112211211212211121122121221121121222211211221221111111111111111111111111111111111111", "positions_angstrom": [[8.918, 8.432, 8.665], [3.24, 0.834, 12.108], [9.775, 1.052, 7.432], [7.889, 10.116, 10.379], [9.718, 8.366, 11.196], [5.694, 0.411, 11.419], [4.837, 8.443, 8.263], [1.564, 8.472, 12.441], [6.283, 1.078, 8.879], [0.777, 1.049, 6.844], [7.329, 6.377, 11.942], [5.702, 6.305, 5.835], [1.08, 9.616, 10.014], [4.861, 6.876, 10.233], [7.134, 6.383, 6.707], [1.772, 1.05, 12.803], [3.78, 4.45, 5.58], [2.109, 9.531, 5.719], [1.842, 8.138, 6.561], [5.511, 2.351, 8.234], [8.212, 6.554, 13.234], [2.535, 3.349, 7.534], [4.111, 5.93, 6.231], [8.242, 3.715, 10.783], [6.579, 3.515, 8.011], [8.629, 0.203, 17.578], [0.745, 0.724, 10.043], [3.2, 6.188, 11.94], [0.822, 8.31, 11.027], [8.474, 8.622, 10.217], [4.159, 5.885, 7.855], [8.142, 3.76, 7.733], [2.794, 3.078, 9.103], [5.288, 10.294, 15.836], [1.88, 5.489, 11.19], [5.008, 5.644, 13.9], [8.94, 2.442, 7.132], [2.239, 0.499, 6.417], [9.228, 8.556, 7.075], [8.087, 7.658, 6.305], [5.133, 6.892, 8.698], [8.111, 5.044, 6.708], [3.501, 2.99, 6.269], [4.367, 2.756, 9.302], [4.866, 2.257, 6.759], [9.453, 3.7, 11.789], [2.849, 6.98, 5.912], [5.653, 6.491, 12.545], [3.508, 9.333, 8.593], [3.264, 0.193, 7.699], [6.653, 6.576, 8.249], [2.259, 8.384, 8.13], [7.38, 7.562, 10.834], [1.238, 6.826, 10.437], [1.077, 4.94, 12.445], [4.248, 10.247, 11.499], [0.204, 7.961, 6.617], [2.356, 4.364, 10.061], [7.462, 2.282, 10.829], [6.685, 2.879, 15.784], [4.317, 8.736, 12.256], [1.435, 8.487, 15.686], [8.663, 4.085, 9.244], [6.872, 0.859, 10.385], [3.678, 9.787, 10.09], [7.236, 4.931, 11.254], [4.39, 7.195, 11.692], [1.89, 1.784, 9.56], [4.665, 4.114, 13.682], [9.102, 10.183, 6.822], [2.8, 1.732, 5.487], [9.939, 0.973, 9.051], [10.194, 8.025, 24.744], [5.018, 0.01, 21.504], [6.787, 0.049, 19.474], [6.693, 2.778, 24.746], [3.351, 5.092, 19.518], [1.446, 4.071, 25.118], [3.194, 1.302, 23.357], [5.03, 8.006, 21.373], [10.192, 9.277, 23.16], [3.194, 2.776, 24.744], [5.0, 1.26, 19.259], [9.995, 9.164, 21.108], [8.127, 5.345, 17.117], [8.467, 6.66, 19.832], [8.444, 1.632, 25.17], [3.194, 6.553, 23.358], [6.695, 6.552, 23.358], [8.442, 9.321, 25.118], [8.444, 5.44, 23.646], [8.273, 7.951, 21.355], [10.194, 6.555, 23.354], [1.442, 1.63, 25.168], [1.453, 1.076, 19.654], [1.405, 5.022, 17.669], [1.448, 10.15, 21.41], [10.237, 3.828, 20.96], [3.194, 8.026, 24.745], [4.943, 1.63, 25.17], [8.414, -0.041, 21.53], [8.535, 2.777, 17.529], [10.193, 1.304, 23.358], [1.432, 2.504, 21.281], [8.405, 5.207, 21.458], [4.944, 6.88, 25.17], [4.858, 6.6, 19.957], [6.693, 9.276, 23.162], [10.193, 4.027, 23.164], [3.319, 0.084, 19.579], [6.687, 9.225, 21.083], [8.66, 1.478, 19.29], [6.695, 8.025, 24.745], [2.863, 7.498, 20.335], [0.111, 2.843, 15.988], [4.939, 4.071, 25.119], [8.44, 4.072, 25.12], [4.786, 4.818, 16.738], [6.694, 1.303, 23.358], [4.896, 2.666, 20.858], [8.446, 6.88, 25.17], [4.944, 0.19, 23.645], [10.176, 0.002, 19.594], [-0.064, 2.559, 19.235], [3.193, 4.027, 23.16], [3.117, 3.724, 21.057], [6.698, 3.824, 21.019], [1.442, 0.191, 23.643], [4.968, 5.164, 21.53], [4.943, 5.441, 23.646], [4.943, 9.32, 25.118], [8.442, 0.192, 23.645], [6.693, 4.025, 23.162], [6.591, 7.841, 19.423], [3.362, 9.254, 21.109], [1.442, 9.321, 25.116], [1.379, 0.498, 17.584], [1.421, 5.105, 21.347], [3.194, 9.275, 23.161], [10.194, 2.776, 24.746], [1.408, 6.434, 19.391], [1.443, 5.441, 23.646], [1.442, 6.88, 25.17], [6.808, 2.573, 19.276], [9.905, 5.154, 19.273], [5.265, 10.312, 17.475], [10.305, 3.762, 13.609], [9.233, 8.113, 15.917], [6.718, 7.697, 16.569], [4.909, 2.579, 17.69], [8.522, 2.694, 21.028], [8.456, 1.425, 15.685], [-0.042, 7.315, 20.507], [6.58, 5.191, 19.442], [4.249, 7.128, 18.1], [2.855, 2.586, 19.196], [4.745, 2.92, 15.321], [6.217, 5.892, 14.925], [6.908, -0.119, 15.572], [1.092, 7.905, 18.184], [2.538, 8.52, 14.233], [8.259, 6.562, 15.332], [4.533, 0.985, 15.052], [4.449, 8.945, 15.359], [3.803, 6.602, 14.466], [1.368, 1.309, 15.755], [0.61, 0.951, 11.662], [4.896, 7.034, 16.323], [8.919, 8.254, 18.536], [3.157, 3.975, 17.748], [10.147, 0.27, 15.535], [9.807, 5.153, 15.172], [8.885, 2.379, 14.06], [9.994, 4.34, 17.172], [6.707, 3.842, 17.625], [1.415, 2.387, 13.636], [-0.036, 9.152, 17.148], [7.247, 9.225, 17.796], [2.807, 2.898, 16.064], [1.969, 0.047, 14.088]]}, "run_times": ["melt and quench of 2 cells with the learned potential PET-MAD, 64 runs (180 atoms): 3,702 to 5,894 s each on 4 vCPUs (AMD EPYC, Intel Xeon).", "r²SCAN relaxation, 128 runs (180 atoms): 91 to 1,520 s each on 16 vCPUs (AMD EPYC, Intel Xeon).", "HSE06 single point, 4 runs (180 atoms): 464 to 622 s each on 16 vCPUs (AMD EPYC)."]}